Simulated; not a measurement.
{"title": "C₂H₅* → C₂H₅(g), at a surface As adatom on GaAs(111)B-2×2", "sort": "desorption of a radical", "process": "epitaxy on GaAs from the vapour, or its doping, pretreatment or contamination", "equation": "C₂H₅* → C₂H₅(g)", "surface": "GaAs(111)B-2×2: one As trimer and one rest atom in each 2×2 unit. It is clean but for the reacting site. The site is two atoms of one trimer (As and As), of which the first bears C₂H₅ and the second nothing. The step takes place at the first of those two atoms. In the equation, * marks a group on the surface.", "series": [{"series": "desorption of a radical, as the reaction changes (crystal: GaAs; face: (111)B-2×2; cover of the other sites: none; other atom's group: nothing; at a surface As adatom)", "what_changes": "the reaction", "here": "C₂H₅* → C₂H₅(g)"}, {"series": "desorption of a radical, as the face changes (reaction: C₂H₅* → C₂H₅(g); crystal: GaAs; cover of the other sites: none; other atom's group: nothing)", "what_changes": "the face", "here": "(111)B-2×2, at a surface As adatom"}, {"series": "desorption of a radical, as the crystal changes (reaction: C₂H₅* → C₂H₅(g); face: (111)B-2×2; cover of the other sites: none; other atom's group: nothing; at a surface As adatom)", "what_changes": "the crystal", "here": "GaAs"}], "method": {"slab": "The slab has 6 atomic layers, and was built at the bulk's r²SCAN+rVV10 lattice constants. Its lowest two layers are held, as is the underside's ending of H on three dangling bonds in four and AsH₃ on the fourth. The top's reconstruction and cover were chosen, and weren't tested against others. For this record DFT relaxed all but the 45 held atoms of the slab's 109 (Ga₃₆As₄₈C₂H₂₃), in a periodic cell of 13.83 by 13.83 Å at 60° (1.66 nm²) that is 30 Å high.", "dft": "Plane-wave PAW DFT in our DFT code, with a cutoff of 510 eV (around which the plane waves fade out), a 2×2 mesh of k-points shifted from Γ by 0.5 and 0.5 of a step, Gaussian smearing of 0.02 eV and a dipole correction. Each gas is one molecule in a box, at the same cutoff. Structures were converged on r²SCAN+rVV10's own forces, to 0.03 eV/Å unless a doubt says otherwise, by our optimiser, in which a learned potential only chooses the next point. Each energy is then a single point with a search for lower electronic states, magnetic ones included. The values in HSE06-D3(BJ), rev-vdW-DF2, RPBE and ωB97M-V are such single points on r²SCAN+rVV10's structures, and not those methods' own minima or saddles. RPBE has no dispersion term, so can put a state that dispersion binds, as it does a large adsorbed molecule, far too high.", "search": "Where a state's sites or forms were searched, that was done with the potential PET-MAD (PET-MAD-S 1.6, learned from r²SCAN without spin), with D3(BJ) added. DFT relaxed the lowest few, and its lowest is given, passing over any that were seen to have split or swapped atoms. A lower form may exist."}, "known_errors": ["Too few measurements were found to check this sort of step. Against the measured barrier to methyl's desorption from GaAs(001), whose face and coverage needn't be ours, r²SCAN+rVV10 was 0.37 eV too low (19% of its size). On the same structures the error was 0.26 eV (13%) in HSE06-D3(BJ), 0.36 eV (18%) in rev-vdW-DF2, 0.74 eV (38%) in RPBE.", "On our structures, mostly of non-metals, VASP's single points repeated 133 of r²SCAN+rVV10's barriers to 0.008 eV on average (1% of their mean size), and 159 reaction energies to 0.012 eV (1%). A finer k-mesh moved such values by under 0.01 eV on average (under 1%), and by 0.17 eV at most.", "Energies are electronic ones, extrapolated to no smearing, with no zero-point, thermal or entropy terms and no spin–orbit coupling. They hold for this slab and coverage, and the slab's size wasn't varied for this case."], "values": [{"quantity": "desorption energy", "definition": "The energy that it takes to break the As–C bond and carry the radical to the gas, with the surface relaxed before and after. No path between the two was calculated.", "eV": {"r²SCAN+rVV10": 0.7, "HSE06-D3(BJ)": 0.79, "rev-vdW-DF2": 0.81, "RPBE": 0.44}, "agreement": "The slab's 3 methods with dispersion agree on the sign, and span 0.11 eV, or 16% of r²SCAN+rVV10's value. RPBE, without dispersion, has the same sign as r²SCAN+rVV10."}], "states": {"about": "All of these are r²SCAN+rVV10's, unless a key names another method. An atom's number is its place in the cell, and a bonded neighbour is any atom within about 1.3 times the sum of the covalent radii, which at a saddle can be a mere contact. Bader's charges are left out where their basins were doubtful, and on a slab with covalent bonds between like atoms, where their signs can mislead. Löwdin's are on another scale, and are too positive by the electrons that their orbitals miss, as their mean shows. Atoms' moments are Hirshfeld's. A slab's gap and edges are those of the whole thin slab at its k-points, surface states and underside included, so they aren't the material's own. Those points omit Γ, so they can overstate even the slab's gap, and serve only to compare states. Where a molecule has no bound empty level, its LUMO is a state of its box. The dipole is the whole cell's, and is positive where its positive end is on top.", "each": [{"state": "the surface before", "formula": "Ga₃₆As₄₈C₂H₂₃", "forms_relaxed_by_dft": 2, "bonded_neighbours_Å": {"As97": "C103 2.01, As99 2.45, As98 2.45, As4 3.03", "C103": "H108 1.09, H109 1.09, C104 1.52, As97 2.01"}, "loewdin_charges_e": {"As97": 0.28, "C103": -0.4, "mean of all atoms": 0.03}, "moments_muB": {"cell": 1.0, "As4": 0.48, "As97": 0.11}, "gap_eV": {"r²SCAN+rVV10": 0.78, "HSE06-D3(BJ)": 1.16}, "band_edges_from_the_vacuum_eV": {"r²SCAN+rVV10": {"highest_filled": -4.7, "lowest_empty": -3.92}, "HSE06-D3(BJ)": {"highest_filled": -4.9, "lowest_empty": -3.74}}, "dipole_e_Å": -1.19, "positions_Å": "As4 8.05 1.95 16.17; As97 8.75 3.30 18.79; As98 10.91 4.45 18.57; As99 8.78 5.74 18.56; C103 8.64 3.07 20.79; C104 7.91 1.77 21.08; H108 9.66 3.07 21.18; H109 8.11 3.94 21.19"}, {"state": "the surface after", "formula": "Ga₃₆As₄₈H₁₈", "forms_relaxed_by_dft": 2, "bonded_neighbours_Å": {"As97": "As4 2.45, As98 2.48, As99 2.49"}, "loewdin_charges_e": {"As97": 0.08, "mean of all atoms": 0.03}, "gap_eV": {"r²SCAN+rVV10": 1.77, "HSE06-D3(BJ)": 2.16}, "band_edges_from_the_vacuum_eV": {"r²SCAN+rVV10": {"highest_filled": -5.3, "lowest_empty": -3.53}, "HSE06-D3(BJ)": {"highest_filled": -5.48, "lowest_empty": -3.32}}, "dipole_e_Å": -1.54, "positions_Å": "As4 8.11 2.07 16.18; As97 8.51 2.75 18.50; As98 10.66 4.00 18.50; As99 8.51 5.24 18.50"}, {"state": "C₂H₅ in the gas", "formula": "C₂H₅", "bonded_neighbours_Å": {"C1": "H6 1.08, H7 1.08, C2 1.48"}, "loewdin_charges_e": {"C1": -0.3, "mean of all atoms": 0.04}, "moments_muB": {"molecule": 1.0, "C1": 0.74}, "homo_lumo_gap_eV": {"r²SCAN+rVV10": 3.42, "HSE06-D3(BJ)": 4.01}}]}, "run_times": ["relaxations with the learned potential PET-MAD and D3(BJ), 2 runs (102 to 109 atoms): 36 to 73 s each on 8 vCPUs (AMD EPYC, Intel Xeon).", "r²SCAN+rVV10 relaxation in our DFT code, with the learned potential PET-MAD choosing the steps, 2 runs (109 atoms): 833 to 2,670 s each on 32 vCPUs (AMD EPYC, Intel Xeon).", "r²SCAN+rVV10 single point in our DFT code, with a search for lower electronic states, 2 runs (109 atoms): 284 to 423 s each on 32 vCPUs (AMD EPYC, Intel Xeon).", "rev-vdW-DF2 single point in our DFT code, with a search for lower electronic states (109 atoms): 134 s on 32 vCPUs (AMD EPYC).", "RPBE single point in our DFT code, with a search for lower electronic states (109 atoms): 235 s on 32 vCPUs (AMD EPYC).", "HSE06-D3(BJ) single point in our DFT code, with a search for lower electronic states (109 atoms): 40 s on one H100.", "r²SCAN+rVV10 relaxation in our DFT code, with the learned potential PET-MAD choosing the steps, 2 runs (102 atoms): 98 to 240 s each on 16 vCPUs (AMD EPYC, Intel Xeon).", "r²SCAN+rVV10 single point in our DFT code, with a search for lower electronic states, 2 runs (102 atoms): 468 to 522 s each on 16 vCPUs (Intel Xeon).", "rev-vdW-DF2 single point in our DFT code, with a search for lower electronic states (102 atoms): 288 s on 16 vCPUs (Intel Xeon).", "RPBE single point in our DFT code, with a search for lower electronic states (102 atoms): 148 s on 16 vCPUs (AMD EPYC).", "HSE06-D3(BJ) single point in our DFT code, with a search for lower electronic states (102 atoms): 1,326 s on 32 vCPUs (AMD EPYC).", "ωB97M-V single point in our DFT code, with a search for lower electronic states (102 atoms): 4,846 s on 32 vCPUs (Intel Xeon).", "r²SCAN+rVV10 relaxation of a molecule in our DFT code, with the learned potential PET-MAD choosing the steps (7 atoms): 41 s on 8 vCPUs (AMD EPYC).", "r²SCAN+rVV10 single point of a molecule in our DFT code, with a search for lower electronic states (7 atoms): 25 s on 8 vCPUs (AMD EPYC).", "rev-vdW-DF2 single point of a molecule in our DFT code, with a search for lower electronic states (7 atoms): 16 s on 8 vCPUs (AMD EPYC).", "RPBE single point of a molecule in our DFT code, with a search for lower electronic states (7 atoms): 10 s on 8 vCPUs (AMD EPYC).", "HSE06-D3(BJ) single point of a molecule in our DFT code, with a search for lower electronic states (7 atoms): 13 s on 8 vCPUs (AMD EPYC).", "ωB97M-V single point of a molecule in our DFT code, with a search for lower electronic states (7 atoms): 29 s on 8 vCPUs (AMD EPYC)."]}